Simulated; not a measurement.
{"formula": "BiMgO3", "space_group": "R-3", "property": "relaxed structure and formation energy", "method": {"name": "r²SCAN", "program": "dft", "known_error": "On oxides and halides in our tests, it missed measured formation enthalpies by 0.07 eV per atom and volumes by 1% on average. Its competing phases and elements may have used any of our builds. Put on one zero, their energies agreed within 0.13 meV per atom in nine of ten, but about one magnetic run in fifty ended in another state."}, "notes": ["A learned potential took the relaxation's first steps, and DFT finished it. No distortion of lower symmetry was looked for, except any that an order of spins or orbitals brings, so the crystal may be unstable against one.", "The values with spin–orbit coupling rest on a further run, with no atom moved. All the others leave it out. In our tests on four compounds of Pb, formation energies lay 0.12 eV per atom below measured enthalpies on average without the coupling, and 0.03 below with it.", "The hull is built from a list of measured and predicted phases of these elements, in the same method. Most of those were relaxed by a learned potential and then loosely by DFT, which in a few left the potential's cell as it was.", "Without spin–orbit coupling, which lowers free atoms of Tl, Pb, Bi and Po, the cohesive energy is too high.", "A label such as Bi1 counts that element's sites, in the structure's order.", "The formation energy is relative to rhombohedral Bi, hcp Mg and O₂ molecules.", "The gap in r²SCAN is typically 20 to 30% too narrow, by our tests."], "values": {"formation_energy_eV_per_atom": -1.754, "energy_above_hull_meV_per_atom": 99, "cohesive_energy_eV_per_atom": 4.26, "band_gap_eV": 1.19, "gap_is_direct": false, "least_direct_gap_eV": 1.48, "density_g_per_cm3": 6.94, "volume_Å3_per_atom": 13.47, "magnetic_order": "none", "formation_energy_with_spin_orbit_eV_per_atom": -1.655, "band_gap_with_spin_orbit_eV": 1.14, "least_direct_gap_with_spin_orbit_eV": 1.44, "dimensions_of_bonding": 3, "is_polar": false, "nearest_neighbours_Å": {"Mg–O": 2.03, "Bi–O": 2.12}, "neighbours": {"Bi1": "6 O at 2.12 Å [BiO₆ octahedron, angles 83 to 97°]", "Bi2": "6 O at 2.34 Å [BiO₆ octahedron, angles 82 to 98°]", "Mg": "6 O (3 at 2.03 and 3 at 2.29 Å) [MgO₆ octahedron, uneven bonds, angles 76 to 110°]", "O": "2 Mg at 2.03 and 2.29 Å and 2 Bi at 2.12 and 2.34 Å"}, "shortest_distances_of_other_pairs_Å": {"Bi–Mg": 2.99, "Mg–Mg": 3.36}, "lowest_mixture_of_other_formulas": [{"formula": "Bi2Mg4O9", "space_group": "P-3c1", "share_of_atoms": 0.5, "formation_energy_eV_per_atom": -2.036, "structure_is_from": "Alexandria"}, {"formula": "Bi4O7", "space_group": "P-1", "share_of_atoms": 0.367, "formation_energy_eV_per_atom": -1.197, "structure_is_from": "the Materials Project"}, {"formula": "MgO", "space_group": "Fm-3m", "share_of_atoms": 0.133, "formation_energy_eV_per_atom": -2.973, "structure_is_from": "the Materials Project"}], "energy_above_that_mixture_meV_per_atom": 99}, "structure": {"cell": {"a": 5.568, "c": 15.047}, "sites": [["Bi", "3a", 0, 0, 0], ["Bi", "3b", 0, 0, 0.5], ["Mg", "6c", 0, 0, 0.1986], ["O", "18f", 0.0157, 0.2981, 0.9088]], "relaxed_in": "r²SCAN", "before_relaxation": {"source": "a guess, made by putting other elements into another crystal's structure, and relaxing or resizing it with learned potentials", "space_group": "R-3", "cell": {"a": 5.555, "c": 15.061}, "sites": [["Bi", "3a", 0, 0, 0], ["Bi", "3b", 0, 0, 0.5], ["Mg", "6c", 0, 0, 0.2002], ["O", "18f", 0.0152, 0.2982, 0.9094]]}}, "notes_on_the_results": {"notes": ["Through its 6 O, Bi1 shares faces with 2 Mg, and corners with 6 Bi (Bi–O–Bi 132°) and 6 Mg. Through its 6 O, Bi2 shares edges with 6 Mg, and corners with 6 Bi (Bi–O–Bi 132°). Through its 6 O, Mg shares a face with 1 Bi, edges with 3 Bi and 3 Mg, and corners with 3 Bi.", "Learned potentials relaxed some other structures of this formula and put them higher, and DFT didn't calculate them, so one may still be lower. The nearest are in space groups P2_1/c and Pnma, and are estimated to lie about 15 and 60 meV per atom higher.", "The relaxed crystal is itself among the listed phases, one built by analogy with a form of BaBiO₃.", "No moments survive from a start with parallel spins.", "The band gap is indirect, from a point near k = (0.35, −0.32, 1.35) to the zone-boundary point k = (0.5, 0, 0.5). The least direct gap lies at the zone-boundary point k = (0.5, 0, 0.5). Here k is in the reciprocal axes of the conventional cell."]}, "run_times": {"relaxation_and_ground_state": ["The learned potential PET-MAD, first guess at the structure, which DFT may not use (10 atoms): 11 s on 4 vCPUs (AMD EPYC).", "r²SCAN single point, 3 runs (10 atoms): from 7 s (4×4×4 k-mesh) to 12 s (7×7×7 k-mesh) on 4 vCPUs (AMD EPYC), summing to 27 s.", "r²SCAN relaxation (10 atoms, 4×4×4 k-mesh, 7 steps): 12 s on 4 vCPUs (AMD EPYC).", "r²SCAN single point with band energies, 3 runs (10 atoms, 4×4×4 k-mesh): from 6 s (bands at 19 k-points) to 12 s (bands at 90 k-points) on 4 vCPUs (AMD EPYC), summing to 28 s.", "r²SCAN+SOC single point with band energies (10 atoms, 4×4×4 k-mesh, bands at 10 k-points): 7 s on 16 vCPUs (AMD EPYC).", "Together these used 7.1 vCPU-minutes."]}}